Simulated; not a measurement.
{"formula": "LiY2MoO6", "space_group": "P2_1/c", "property": "effective masses", "method": {"name": "r²SCAN+U without spin–orbit coupling or phonons, as the bare bands' conductivity masses, averaged over each edge's carriers at 300 K", "program": "The DFT code and BoltzTraP2 26.3.1"}, "notes": ["A carrier's mass is the harmonic mean over directions.", "The distance to the next band is the least at one k-point, among the states within 0.1 eV of the edge.", "The moments are held in their order, which a real crystal may have lost at 300 K. Another order, even of nearly the same energy, can halve or double a heavy mass.", "These masses can depend strongly on the U, and with the same U two codes differed by a quarter in one of our tests. Real carriers in such a crystal may hop as small polarons, which are left out.", "The remaining notes are on the crystal's structure and ground state.", "The gap in r²SCAN+U may be too narrow, but a U on Mo or W can also open a gap in a crystal that is really a metal.", "r²SCAN+U can choose the wrong magnetic order, or give one to a crystal that really has none.", "A U can give moments to a compound with one d electron that really has none, as it does the metal SrVO₃, and VO₂, whose ions really pair."], "caution": "Some of these results are doubtful; see the notes after them.", "structure": {"cell": {"a": 5.317, "b": 5.624, "c": 9.186, "beta": 122.91}, "sites": [["Li", "2a", 0, 0, 0], ["Y", "4e", 0.2202, 0.0744, 0.7417], ["Mo", "2d", 0.5, 0, 0.5], ["O", "4e", 0.1366, 0.1854, 0.442], ["O", "4e", 0.264, 0.7145, 0.4325], ["O", "4e", 0.3806, 0.0493, 0.2553]], "relaxed_in": "r²SCAN+U (U = 2.7 eV on Mo)", "starting_structure": "a guess, made by putting other elements into another crystal's structure, and relaxing or resizing it with learned potentials"}, "values": {"electron_mass_mₑ": 2.4, "electron_masses_by_direction_mₑ": {"along b": 1.1, "at 22° from [101]": 3.9, "at 13° from [10−1]": 9.2}, "electron_density_of_states_mass_mₑ": 2.6, "effective_density_of_conduction_states_at_300_K_per_cm3": 1e+20, "distance_to_the_next_conduction_band_of_its_spin_eV": 0.02, "hole_mass_mₑ": 16, "hole_masses_by_direction_mₑ": {"at 10° from the normal to the bc plane": 9.5, "along b": 18, "at 10° from c": 32}, "hole_density_of_states_mass_mₑ": 17, "effective_density_of_valence_states_at_300_K_per_cm3": 1.8e+21, "distance_to_the_next_valence_band_of_its_spin_eV": 0.0}, "ground_state": {"method": "r²SCAN+U", "program": "dft", "energy_above_hull_meV_per_atom": 35, "magnetic_order": "antiferromagnetic", "kind_of_order_is_decided_in_this_method": false}, "notes_on_the_results": {"notes": ["The magnetic cell is twice as large as the crystal's primitive cell. That folds the bands, so the next band can be the same one, brought from another wavevector.", "The remaining notes are on the crystal's structure and ground state.", "The magnetic order is undecided, since the lowest states are too close to rank with confidence.", "The gap depends on the order: in r²SCAN+U and on the same k-points, another state, with a net moment of 1.0 μB per formula unit, has a gap that is 0.25 eV narrower."], "on_the_method": {"known_error": "We have no test on magnets or on bands as narrow as its holes', whose masses depend strongly on the functional and the U, and whose real carriers often hop as small polarons."}}, "run_times": {"this_property": ["r²SCAN+U single point with band energies, 6 runs (40 atoms, 96 k-points, spin-polarised): from 43 s (bands at 1 k-point) to 5.5 min (bands at 320 k-points) on 16 vCPUs (Intel Xeon), summing to 17 min.", "BoltzTraP2, band interpolation and Boltzmann transport (40 atoms, 12 bands, 509 irreducible k-points): 6 s on 4 vCPUs (Intel Xeon).", "Together these used 4.4 vCPU-hours."]}}